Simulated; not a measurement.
{"formula": "Sc4SnSiN", "space_group": "Cmcm", "property": "magnetic ground state among collinear orders", "method": {"name": "r²SCAN", "program": "dft", "known_error": "On metals with no moment on V to Ni or in an f shell in our tests, it told rightly whether a magnet has a net moment or is an antiferromagnet in 4 of 7, gave moments to 7 of 18 that have no magnetic order, and made weak magnets' moments several times too large. Its competing phases and elements may have used any of our builds. Put on one zero, their energies agreed within 0.13 meV per atom in nine of ten, but about one magnetic run in fifty ended in another state."}, "notes": ["The moments are spins alone, and a site's is that within a sphere whose radius is about 0.4 of its atom's shortest bond.", "A label such as Sc1 counts that element's sites, in the structure's order.", "The values with spin–orbit coupling rest on a further run, with no atom moved and the spins started along c. All the others leave it out.", "The polarisation is averaged over about 0.1 eV."], "caution": "Some of these results are doubtful; see the notes after them.", "structure": {"cell": {"a": 6.071, "b": 14.616, "c": 6.077}, "sites": [["Sc", "4c", 0, 0.086, 0.25], ["Sc", "4c", 0, 0.405, 0.25], ["Sc", "8d", 0.25, 0.25, 0], ["Sn", "4c", 0, 0.6033, 0.25], ["Si", "4c", 0, 0.8871, 0.25], ["N", "4c", 0, 0.2478, 0.25]], "relaxed_in": "r²SCAN", "starting_structure": "a calculated one from the Alexandria database"}, "values": {"magnetic_order": "ferromagnetic", "kind_of_order_is_decided_in_this_method": false, "net_moment_μB_per_formula_unit": 0.71, "magnetisation_T": 0.061, "site_moments_μB": {"Sc1": 0.11, "Sc2": 0.12, "Sc3": 0.07}, "spin_polarisation_at_fermi_level_percent": 50, "with_spin_orbit": {"net_spin_moment_μB_per_formula_unit": 0.75}, "without_it_on_the_same_k_points": {"net_spin_moment_μB_per_formula_unit": 0.75}, "list_of_orders": [{"order": "parallel spins", "energy_meV_per_magnetic_atom": 0}, {"order": "no moments", "energy_meV_per_magnetic_atom": 2.7}]}, "ground_state": {"method": "r²SCAN", "program": "dft", "energy_above_hull_meV_per_atom": 76}, "notes_on_the_results": {"notes": ["By their coarse meshes of k-points, the list's energies can be several meV off.", "The magnetic order is undecided, since the lowest states are too close to rank with confidence. One of them has no moments, and the values are for another. The pairs that N bridges at over 140° are Sc–N–Sc at 4.29 Å (178°) and 4.66 Å (180°). DFT often gives a metal weak moments that the real one lacks, so this one's may not be real.", "This is the lowest state found from eight collinear starts. The list's distances and energies, per Sc, are from rougher runs with fewer k-points, on the structure relaxed from parallel spins. With the two compared states relaxed and with the full k-points, the best other state lies 0.9 meV per Sc higher."]}}